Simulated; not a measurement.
{"formula": "SrMg2Al9", "space_group": "R-3m", "property": "relaxed structure and formation energy", "method": {"name": "r²SCAN", "program": "dft", "known_error": "On alloys and other crystals with few anions or none in our tests, it missed measured formation enthalpies by 0.05 eV per atom and volumes by 1.5% on average. Its competing phases and elements may have used any of our builds. Put on one zero, their energies agreed within 0.13 meV per atom in nine of ten, but about one magnetic run in fifty ended in another state."}, "notes": ["A learned potential took the relaxation's first steps, and DFT finished it. No distortion of lower symmetry was looked for, except any that an order of spins or orbitals brings, so the crystal may be unstable against one.", "The hull is built from a list of measured and predicted phases of these elements, in the same method. Most of those were relaxed by a learned potential and then loosely by DFT, which in a few left the potential's cell as it was.", "The states at the Fermi level are averaged over about 0.1 eV.", "A label such as Al1 counts that element's sites, in the structure's order.", "The formation energy is relative to fcc Sr (ferromagnetic in r²SCAN, unlike the real metal; the moments lower that metal by about 8 meV per Sr atom), hcp Mg and fcc Al.", "Our list of phases has no other structure of this formula, so none was compared."], "structure": {"cell": {"a": 5.559, "c": 26.222}, "sites": [["Sr", "3a", 0, 0, 0], ["Mg", "6c", 0, 0, 0.145], ["Al", "3b", 0, 0, 0.5], ["Al", "6c", 0, 0, 0.335], ["Al", "18h", 0.1638, 0.8362, 0.2481]], "relaxed_in": "r²SCAN", "before_relaxation": {"source": "a calculated one from the Alexandria database", "space_group": "R-3m", "cell": {"a": 5.517, "c": 27.196}, "sites": [["Sr", "3a", 0, 0, 0], ["Mg", "6c", 0, 0, 0.1442], ["Al", "3b", 0, 0, 0.5], ["Al", "6c", 0, 0, 0.3351], ["Al", "18h", 0.1645, 0.8355, 0.248]]}}, "values": {"formation_energy_eV_per_atom": -0.06, "energy_above_hull_meV_per_atom": 54, "cohesive_energy_eV_per_atom": 3.19, "band_gap_eV": 0.0, "states_at_fermi_level_per_eV_per_atom": 0.44, "unenhanced_sommerfeld_coefficient_mJ_per_K2_per_mol_of_atoms": 1.04, "density_g_per_cm3": 2.69, "volume_Å3_per_atom": 19.5, "magnetic_order": "none", "dimensions_of_bonding": 3, "is_polar": false, "nearest_neighbours_Å": {"Al–Al": 2.69, "Mg–Al": 3.13, "Sr–Al": 3.21}, "neighbours": {"Sr": "18 Al (6 at 3.21 and 12 at 3.57 Å) and 2 Mg at 3.80 Å", "Mg": "12 Al (3 at 3.13, 6 at 3.19 and 3 at 3.26 Å), 3 Mg at 3.41 Å and 1 Sr at 3.80 Å", "Al1": "6 Al at 2.69 Å and 6 Mg at 3.26 Å [icosahedron]", "Al2": "9 Al (3 at 2.73, 3 at 2.77 and 3 at 3.21 Å) and 3 Sr at 3.21 Å", "Al3": "7 Al at 2.69 to 2.83 Å, 3 Mg (1 at 3.13 and 2 at 3.19 Å) and 2 Sr at 3.57 Å [icosahedron]"}, "lowest_mixture_of_other_formulas": [{"formula": "MgAl2", "space_group": "P6_3/mmc", "share_of_atoms": 0.5, "formation_energy_eV_per_atom": -0.012, "structure_is_from": "the Materials Project"}, {"formula": "SrAl4", "space_group": "I4/mmm", "share_of_atoms": 0.417, "formation_energy_eV_per_atom": -0.26, "structure_is_from": "the Materials Project"}, {"formula": "Al", "share_of_atoms": 0.083}], "energy_above_that_mixture_meV_per_atom": 54}, "notes_on_the_results": {"notes": ["No moments survive from a start with parallel spins."]}, "run_times": {"relaxation_and_ground_state": ["The learned potential PET-MAD, first guess at the structure, which DFT may not use (12 atoms): 13 s on 4 vCPUs (AMD EPYC).", "r²SCAN single point, 3 runs (12 atoms): from 7 s (49 k-points, spin-polarised) to 14 s (196 k-points, spin-polarised, light settings) on 4 vCPUs (AMD EPYC), summing to 30 s.", "r²SCAN relaxation, 3 runs (12 atoms): from 6 s (196 k-points, 3 steps) to 7 s (392 k-points, 4 steps) on 16 vCPUs (AMD EPYC), summing to 20 s.", "r²SCAN single point with band energies (12 atoms, 196 k-points, bands at 98 k-points): 9 s on 16 vCPUs (AMD EPYC).", "Together these used 11 vCPU-minutes."]}}